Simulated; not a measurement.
{"formula": "Ca3Si2O7", "space_group": "Ima2", "property": "Bader charges", "method": {"name": "r²SCAN, with Bader's analysis of the density", "program": "our DFT code", "known_error": "In our tests on over 100 crystals, our DFT code's and VASP's mean charges of an element differed by 0.01 e in the median, and by about 0.3 e at most, in perchlorates, where our DFT code's match a calculation with all the electrons."}, "notes": ["Sites are numbered by element in the order of the structure's list, and are given only where an element's atoms differ by 0.05 e or more.", "A Bader charge is not an oxidation state: in a salt it's usually smaller, and in an alloy it also counts how the atoms share the space.", "Our own script averages the atoms' charges, and gives any maximum of the density on a bond between two like atoms of a non-metal or metalloid to those atoms.", "The remaining notes are on the crystal's structure and ground state.", "The gap in r²SCAN is typically 20 to 30% too narrow, by our tests."], "values": {"mean_charges_e": {"Ca": 1.63, "Si": 3.3, "O": -1.64}, "charges_of_unlike_sites_e": {"O1": -1.65, "O2": -1.63, "O3": -1.7, "O4": -1.62, "O5": -1.62, "O6": -1.63, "O7": -1.63, "O8": -1.62}, "mean_basin_volumes_Å3": {"Ca": 12.2, "Si": 2.9, "O": 16.8}}, "structure": {"cell": {"a": 21.969, "b": 5.085, "c": 11.436}, "sites": [["Ca", "4a", 0, 0, 0], ["Ca", "4b", 0.25, 0.0011, 0.2983], ["Ca", "8c", 0.1043, 0.5031, 0.2299], ["Ca", "8c", 0.1682, 0.5032, 0.5231], ["Si", "4a", 0, 0, 0.2527], ["Si", "4b", 0.25, 0.5728, 0.1091], ["Si", "8c", 0.1004, 0.0588, 0.4204], ["O", "4b", 0.25, 0.2472, 0.6095], ["O", "4b", 0.25, 0.7078, 0.9779], ["O", "8c", 0.041, 0.1878, 0.3428], ["O", "8c", 0.0419, 0.6788, 0.6716], ["O", "8c", 0.0917, 0.1931, 0.5476], ["O", "8c", 0.0962, 0.7426, 0.4156], ["O", "8c", 0.1589, 0.1982, 0.3583], ["O", "8c", 0.1912, 0.7032, 0.1759]], "relaxed_in": "r²SCAN", "starting_structure": "a measured one from the Crystallography Open Database"}, "ground_state": {"method": "r²SCAN", "program": "our DFT code", "energy_above_hull_meV_per_atom": 1, "magnetic_order": "none"}, "run_times": {"this_property": ["Our DFT code, r²SCAN single point with Bader charges (48 atoms, 64 k-points): 49 s on 16 vCPUs (Intel Xeon)."]}}